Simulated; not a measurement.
{"formula": "GdRh2Si2", "space_group": "I4/mmm", "property": "sound speeds, the Debye temperature, and rough estimates of the thermal conductivity", "method": {"name": "Christoffel's equation for sound, starting from the crystal as relaxed in rev-vdW-DF2", "program": "VASP 6.6.1", "run_in": "rev-vdW-DF2", "by_quantity": ["Debye temperature, longitudinal speed of sound, transverse speed of sound: rev-vdW-DF2, from the elastic constants"], "in_general": "The elastic constants, from strained cells in the ground state's own method, give the speeds and the Debye temperature. Cahill's model gives the conductivity of a glass, and Slack's formula a rough one for the crystal, with no scattering calculated and the anharmonicity guessed from Poisson's ratio. In our test on 51 measured crystals, with r²SCAN's elastic constants, Slack's was typically off by a factor of 2.6, either way. The ground state's own program gives the stresses. Our own scripts fit the elastic constants to them, and apply the published formulas."}, "values": {"longitudinal_sound_speed_of_a_polycrystal_in_km/s": 5.73, "shear_sound_speed_of_a_polycrystal_in_km/s": 3.29, "Debye_mean_of_the_sound_speeds_in_km/s": 3.64, "highest_sound_speed_in_any_direction_in_km/s": 6.09, "lowest_sound_speed_in_any_direction_in_km/s": 2.87, "acoustic_impedance_of_a_polycrystal_in_MRayl": 48.5, "Debye_temperature_from_the_elastic_constants_in_K": 426, "least_lattice_thermal_conductivity_at_300_K_by_Cahill's_model_in_W/(m_K)": 0.93, "lattice_thermal_conductivity_at_300_K_by_Slack's_formula_in_W/(m_K)": null}, "structure": {"cell": {"a": 4.054, "c": 10.014}, "sites": [["Gd", "2a", 0, 0, 0], ["Rh", "4d", 0, 0.5, 0.25], ["Si", "4e", 0, 0, 0.3776]], "relaxed_in": "rev-vdW-DF2", "starting_structure": "a calculated one from the Materials Project"}, "notes_on_the_results": {"notes": ["Sound, from the elastic constants by VASP's rev-vdW-DF2: in a polycrystal 5.73 km/s lengthwise and 3.29 in shear, from a bulk modulus of 156 GPa, a shear modulus of 91.6 GPa and a density of 8.46 g/cm³. Its acoustic impedance is 48.5 MRayl.", "The three waves' speeds in km/s are 5.52, 3.86 and 3.34 along a; 5.50, 3.34 and 3.34 along c. Over all directions they range from 2.87 to 6.09.", "Debye temperature: 426 K, from a mean speed of 3.64 km/s, which is over the single crystal's directions and weights the slowest waves most.", "Cahill's model gives 0.93 W/(m K) at 300 K for the conductivity that its lattice would have as a glass, which is roughly the least that it could have.", "In rev-vdW-DF2 it is a metal, whose electrons carry and scatter heat, so Slack's estimate is left out."]}, "run_times": {"this_calculation": ["The learned potential PET-OMat, finite-difference Hessian to precondition DFT's relaxation, 5 runs (10 atoms): 11 to 14 s each on 4 vCPUs (AMD EPYC), summing to 64 s.", "VASP, rev-vdW-DF2 relaxation in a fixed cell for the elastic constants, 5 runs (10 atoms, 1,176 k-points, spin-polarised): from 12 min (2 steps) to 84 min (3 steps) on 16 vCPUs, summing to 3.9 h.", "Together these used 62 vCPU-hours."]}}